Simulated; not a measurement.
{"material": "ZrNi on Ga₂AsSb(001)", "family": "metallic compounds on III–V and II–VI semiconductors", "design": {"semiconductor": "Ga2AsSb", "face": "(001)", "contact": "ZrNi"}, "name": "ZrNi on Ga₂AsSb(001)", "semiconductor": "Ga2AsSb", "semiconductor_face": "(001)", "contact": "ZrNi", "contact_structure": "relaxed from COD 2310219", "contact_space_group": "Cmcm", "spin": "none, so any magnetic order is left out", "terminating_element": null, "segregated_element": null, "method": "Periodic cells of alternating semiconductor and contact, each with two interfaces and its own orientation of the contact, which takes the strain. The learned potential PET-MAD chose each cell's endings and arrangement. Our DFT code then relaxed all but the semiconductor's middle in r²SCAN (PAW, 480 eV). A barrier joins r²SCAN's Fermi level to the bulk's HSE06 band edges through the electrostatic potential in that middle, with spin–orbit coupling in the valence edge. It and the interface energy are means of the cell's two interfaces. The interface energy is against the bulk semiconductor and the strained contact, whose strain energy is the learned potential's, at the chemical potentials given, which are in the middle of any range that is left free, and against the pure element for any added atoms. That with no reservoir has each cell at the potentials that favour it least, of those that the two crystals allow with the difference between the two mixed elements held as given. A relaxation has settled once its forces are under 0.12 eV/Å and the next step promises under 0.03 eV, or once they are under 0.35 eV/Å and two steps have gained under 0.03 eV.", "check_against_measurements": {"summary": "This method failed its comparison with measurements on such contacts. Against 47 published barriers of cleanly laid contacts on III–V crystals, nearly all pure metals and two on an antimony-covered face, it was 0.30 eV off (root mean square), and 0.19 eV too low on average. The difference between two contacts on one crystal was 0.22 eV off, which is worse than the 0.17 eV of predicting none, though the difference between two semiconductors under one metal did beat that. These compounds, the ordered alloys and interface energies are unchecked. So these values are this method's, and aren't known to be a real contact's.", "properties": {}}, "notes": ["arsenic's chemical potential is against its layers as r²SCAN relaxed them, which lie much further apart than in grey arsenic", "every interface is clean and at 0 K; the search lets the outer 3 to 4 Å of each crystal mix, which for a reactive metal can take up most or all of the contact, as that may be only 11 Å thick", "the search is short and can miss the lowest arrangement, and the barriers have no image lowering or band bending", "the k-mesh is shifted to leave out the zone's centre, so states at a band's very edge aren't sampled; a negative barrier means that the Fermi level lies in the band, and its size is rough", "VASP supplied the band edges' small steps from the k-mesh to the true extrema, and the spin–orbit shift", "the two mixed elements' chemical potentials differ as the energies of formation of GaAs and GaSb do, or as nearly as the contact allows", "Ga₂AsSb is an ordered crystal, which stands for the alloy with equal parts", "a parent compound's calculated gap is 0.2 to 0.4 eV too narrow, so this crystal's is probably narrower than the real alloy's"], "caution": "Some of these results are doubtful; see the notes after them.", "electron_barrier_eV": -0.0, "hole_barrier_eV": 0.42, "hse06_band_gap_eV": 0.41, "interface_energy_J_per_m2": -0.06, "interface_energy_with_no_reservoir_J_per_m2": 0.33, "values_are": "means over the cells", "cells_without_a_result": 0, "barrier_standard_error_eV": 0.08, "barrier_standard_error_is": "from the 0.14 eV by which such a contact's cells usually scatter", "chemical_potentials_against_the_elements_eV": {"Ga": -0.2, "As": -0.63, "Sb": -0.2, "Zr": -0.46, "Ni": -0.46}, "cells": [{"contact_face": "(010)", "contact_strains_percent": [4.0, -4.7], "area_angstrom2": 104.6, "formula": "As30Ga49Ni32Sb24Zr49", "electron_barrier_eV": 0.12, "hole_barrier_eV": 0.29, "interface_energy_J_per_m2": -0.11, "rough_electron_barriers_at_the_semiconductors_upper_and_lower_faces_from_the_field_in_its_middle_eV": [-0.04, 0.29], "depth_of_the_deepest_atom_whose_bonding_differs_from_the_bulks_angstrom": 4.1, "k_mesh": [4, 2, 1], "largest_force_eV_per_angstrom": 0.077, "relaxation_settled": true, "thickest_mixed_layer_angstrom": 2.4, "contact_atoms": 81, "contact_atoms_over_3.6_angstrom_from_the_semiconductors": 48, "structure_from_the_learned_potential": {"lattice_angstrom": [[-8.351, 0.0, 0.0], [-4.176, -12.527, 0.0], [0.158, 2.597, 38.157]], "species": ["Ni", "Ni", "Ni", "Ni", "Ni", "Ni", "Ni", "Ni", "Zr", "Zr", "Zr", "Zr", "Zr", "Zr", "Zr", "Zr", "Ga", "Zr", "Zr", "Zr", "Zr", "Zr", "Zr", "Zr", "As", "As", "As", "As", "As", "As", "Ga", "Ga", "Ga", "Ga", "Ga", "Ga", "Sb", "Sb", "Sb", "Sb", "Sb", "Sb", "Ga", "Ga", "Ga", "Ga", "Ga", "Ga", "As", "As", "As", "As", "As", "As", "Ga", "Ga", "Ga", "Ga", "Ga", "Ga", "Sb", "Sb", "Sb", "Sb", "Sb", "Sb", "Ga", "Ga", "Ga", "Ga", "Ga", "Ga", "As", "As", "As", "As", "As", "As", "Ga", "Ga", "Ga", "Ga", "Ga", "Ga", "Sb", "Sb", "Sb", "Sb", "Sb", "Sb", "Ga", "Ga", "Ga", "Ga", "Ga", "Ga", "As", "As", "As", "As", "As", "As", "Ga", "Ga", "Ga", "Ga", "Ga", "Ga", "Sb", "Sb", "Sb", "Sb", "Sb", "Sb", "Zr", "Ga", "Zr", "Ga", "Ga", "Ga", "Ga", "As", "As", "Ga", "As", "As", "As", "As", "Zr", "Zr", "Zr", "Zr", "Zr", "Zr", "Zr", "Zr", "Zr", "Zr", "Zr", "Zr", "Zr", "Zr", "Zr", "Zr", "Ni", "Ni", "Ni", "Ni", "Ni", "Ni", "Ni", "Ni", "Ni", "Ni", "Ni", "Ni", "Ni", "Ni", "Ni", "Ni", "Zr", "Zr", "Zr", "Zr", "Zr", "Zr", "Zr", "Zr", "Zr", "Zr", "Zr", "Zr", "Zr", "Zr", "Zr", "Zr", "Ni", "Ni", "Ni", "Ni", "Ni", "Ni", "Ni", "Ni"], "cartesian_positions_angstrom": [[-11.93, -12.204, -17.09], [-6.77, -2.662, -16.997], [-5.611, -5.935, -16.971], [-2.018, -4.324, -16.977], [-3.108, -1.134, -16.945], [-9.221, -7.482, -16.903], [-4.536, -9.047, -16.869], [-8.224, -10.57, -16.846], [-4.402, -3.522, -16.429], [-7.986, -5.095, -16.429], [-0.832, -1.967, -16.405], [-10.533, -9.763, -16.375], [-3.209, -6.686, -16.378], [-5.425, -0.326, -16.353], [-6.848, -8.28, -16.3], [-5.896, -11.374, -16.321], [-11.819, -11.912, -14.733], [-6.835, -2.56, -14.302], [-5.576, -5.976, -14.282], [-9.076, -7.446, -14.166], [-3.401, -1.243, -14.174], [-2.07, -4.327, -14.099], [-8.195, -10.571, -13.834], [-4.262, -9.331, -13.79], [-7.924, -4.973, -13.625], [-4.549, -3.607, -13.605], [-0.895, -1.668, -13.56], [-3.177, -6.869, -13.515], [-6.676, -8.348, -13.381], [-5.747, -0.149, -13.288], [-5.724, -11.726, -13.355], [-10.339, -10.182, -12.019], [-6.501, -6.261, -11.682], [-6.095, -2.242, -11.651], [-1.94, -2.959, -11.532], [-2.269, -5.57, -11.46], [-4.368, -10.369, -10.697], [-8.037, -10.437, -10.544], [-4.006, -2.072, -10.13], [-4.368, -6.196, -10.063], [-8.25, -2.158, -10.097], [-8.516, -6.305, -10.069], [-4.185, -12.387, -8.83], [-4.183, -8.468, -8.759], [-8.311, -12.365, -8.756], [-8.37, -8.529, -8.722], [-4.219, -4.13, -8.501], [-8.317, -4.195, -8.491], [-10.456, -8.422, -7.334], [-2.094, -4.177, -7.202], [-6.267, -8.392, -7.332], [-6.265, -4.166, -7.141], [-10.435, -12.465, -7.392], [-6.238, -12.459, -7.342], [-10.444, -10.454, -5.918], [-10.441, -6.311, -5.913], [-6.26, -10.427, -5.909], [-6.26, -6.315, -5.895], [-6.271, -2.009, -5.91], [-2.082, -2.041, -5.914], [-8.351, -10.439, -4.326], [-8.351, -6.264, -4.326], [-4.176, -10.439, -4.326], [-4.176, -6.264, -4.326], [-4.176, -2.088, -4.326], [-8.351, -2.088, -4.326], [-8.351, -8.351, -2.748], [-8.351, -4.176, -2.748], [-4.176, -8.351, -2.748], [-4.176, -4.176, -2.748], [-8.351, -12.527, -2.748], [0.0, 0.0, -2.748], [-10.439, -8.351, -1.374], [-2.088, -4.176, -1.374], [-6.264, -8.351, -1.374], [-6.264, -4.176, -1.374], [-10.439, -12.527, -1.374], [-6.264, -12.527, -1.374], [-10.439, -10.439, 0.0], [-10.439, -6.264, 0.0], [-6.264, -10.439, 0.0], [-6.264, -6.264, 0.0], [-6.264, -2.088, 0.0], [-2.088, -2.088, 0.0], [-8.351, -10.439, 1.579], [-8.351, -6.264, 1.579], [-4.176, -10.439, 1.579], [-4.176, -6.264, 1.579], [-4.176, -2.088, 1.579], [-8.351, -2.088, 1.579], [-8.351, -8.351, 3.158], [-8.351, -4.176, 3.158], [-4.176, -8.351, 3.158], [-4.176, -4.176, 3.158], [-8.351, -12.527, 3.158], [0.0, 0.0, 3.158], [-10.439, -8.351, 4.531], [-2.088, -4.176, 4.531], [-6.264, -8.351, 4.531], [-6.264, -4.176, 4.531], [-10.439, -12.527, 4.531], [-6.264, -12.527, 4.531], [-10.561, -10.467, 5.888], [-10.479, -6.254, 5.9], [-6.495, -10.432, 5.965], [-6.411, -6.254, 5.924], [-6.194, -2.083, 5.976], [-1.639, -2.088, 5.766], [-4.268, -6.287, 7.401], [-4.344, -10.331, 7.533], [-8.485, -6.192, 7.609], [-8.648, -10.759, 7.72], [-3.704, -2.314, 7.278], [-8.281, -2.27, 7.909], [-5.587, -1.083, 8.853], [-9.313, -8.374, 8.838], [-2.36, -0.109, 8.874], [-3.568, -8.228, 9.038], [-3.478, -4.36, 8.99], [-3.85, -12.36, 9.181], [-9.095, -4.538, 9.802], [-6.995, -11.044, 10.964], [-5.293, -3.143, 10.755], [-10.67, -12.596, 11.163], [-4.578, -6.392, 11.064], [-8.085, -7.82, 11.043], [-1.797, -1.887, 10.949], [-3.426, -9.864, 11.222], [-7.746, -2.545, 11.712], [-9.275, -10.258, 11.883], [-6.931, -5.473, 11.67], [-4.054, -0.869, 11.775], [-5.74, -8.754, 11.771], [-2.247, -7.406, 11.639], [-2.982, -4.239, 11.725], [-4.821, -12.072, 11.921], [-5.423, -3.262, 13.812], [-10.678, -12.684, 14.01], [-1.847, -1.805, 13.922], [-4.491, -6.427, 13.919], [-7.033, -11.119, 13.993], [-8.091, -7.94, 13.94], [-9.143, -4.867, 13.993], [-3.415, -9.564, 14.023], [-7.808, -2.538, 14.484], [-2.118, -7.2, 14.478], [-9.386, -10.31, 14.57], [-6.804, -5.572, 14.464], [-5.755, -8.757, 14.536], [-4.166, -0.948, 14.552], [-3.135, -4.119, 14.514], [-4.7, -11.942, 14.608], [-8.619, -6.402, 16.15], [-4.971, -4.841, 16.127], [-1.304, -3.316, 16.158], [-11.228, -11.106, 16.202], [-7.575, -9.503, 16.183], [-3.93, -7.981, 16.179], [-6.0, -1.756, 16.152], [-6.538, -12.73, 16.189], [-9.917, -8.738, 16.75], [-6.262, -7.176, 16.735], [-2.632, -5.652, 16.746], [-0.009, -0.971, 16.733], [-8.866, -11.888, 16.752], [-5.258, -10.343, 16.766], [-7.286, -4.062, 16.72], [-3.664, -2.534, 16.724], [-8.575, -6.413, 19.008], [-4.948, -4.878, 19.006], [-1.288, -3.298, 18.981], [-11.251, -11.111, 18.957], [-7.58, -9.514, 19.016], [-3.919, -7.978, 19.008], [-6.008, -1.719, 18.981], [-6.576, -12.695, 18.983], [-9.908, -8.728, 19.583], [-6.246, -7.214, 19.63], [-2.577, -5.646, 19.589], [-0.035, -0.92, 19.531], [-8.909, -11.84, 19.55], [-5.273, -10.338, 19.553], [-7.288, -4.105, 19.563], [-3.658, -2.555, 19.538]]}, "structure_relaxed_in_r2scan": {"lattice_angstrom": [[-8.351, 0.0, 0.0], [-4.176, -12.527, 0.0], [0.123, 2.62, 38.19]], "species": ["Ni", "Ni", "Ni", "Ni", "Ni", "Ni", "Ni", "Ni", "Zr", "Zr", "Zr", "Zr", "Zr", "Zr", "Zr", "Zr", "Ga", "Zr", "Zr", "Zr", "Zr", "Zr", "Zr", "Zr", "As", "As", "As", "As", "As", "As", "Ga", "Ga", "Ga", "Ga", "Ga", "Ga", "Sb", "Sb", "Sb", "Sb", "Sb", "Sb", "Ga", "Ga", "Ga", "Ga", "Ga", "Ga", "As", "As", "As", "As", "As", "As", "Ga", "Ga", "Ga", "Ga", "Ga", "Ga", "Sb", "Sb", "Sb", "Sb", "Sb", "Sb", "Ga", "Ga", "Ga", "Ga", "Ga", "Ga", "As", "As", "As", "As", "As", "As", "Ga", "Ga", "Ga", "Ga", "Ga", "Ga", "Sb", "Sb", "Sb", "Sb", "Sb", "Sb", "Ga", "Ga", "Ga", "Ga", "Ga", "Ga", "As", "As", "As", "As", "As", "As", "Ga", "Ga", "Ga", "Ga", "Ga", "Ga", "Sb", "Sb", "Sb", "Sb", "Sb", "Sb", "Zr", "Ga", "Zr", "Ga", "Ga", "Ga", "Ga", "As", "As", "Ga", "As", "As", "As", "As", "Zr", "Zr", "Zr", "Zr", "Zr", "Zr", "Zr", "Zr", "Zr", "Zr", "Zr", "Zr", "Zr", "Zr", "Zr", "Zr", "Ni", "Ni", "Ni", "Ni", "Ni", "Ni", "Ni", "Ni", "Ni", "Ni", "Ni", "Ni", "Ni", "Ni", "Ni", "Ni", "Zr", "Zr", "Zr", "Zr", "Zr", "Zr", "Zr", "Zr", "Zr", "Zr", "Zr", "Zr", "Zr", "Zr", "Zr", "Zr", "Ni", "Ni", "Ni", "Ni", "Ni", "Ni", "Ni", "Ni"], "cartesian_positions_angstrom": [[-11.925, -12.289, -17.084], [-6.754, -2.666, -17.005], [-5.584, -5.956, -16.973], [-1.997, -4.36, -17.04], [-3.097, -1.134, -16.965], [-9.201, -7.497, -16.946], [-4.532, -9.023, -16.893], [-8.218, -10.566, -16.886], [-4.352, -3.542, -16.429], [-7.979, -5.106, -16.432], [-0.862, -2.036, -16.402], [-10.541, -9.758, -16.391], [-3.18, -6.666, -16.357], [-5.378, -0.326, -16.348], [-6.842, -8.304, -16.272], [-5.89, -11.389, -16.324], [-11.786, -11.88, -14.735], [-6.81, -2.55, -14.316], [-5.565, -5.979, -14.281], [-9.034, -7.456, -14.164], [-3.41, -1.275, -14.099], [-2.058, -4.329, -14.099], [-8.166, -10.545, -13.882], [-4.26, -9.32, -13.801], [-7.925, -4.975, -13.647], [-4.535, -3.617, -13.6], [-0.888, -1.664, -13.573], [-3.129, -6.878, -13.525], [-6.659, -8.352, -13.355], [-5.718, -0.133, -13.35], [-5.708, -11.731, -13.344], [-10.272, -10.154, -12.009], [-6.432, -6.213, -11.664], [-6.245, -2.27, -11.652], [-1.996, -2.931, -11.522], [-2.232, -5.542, -11.467], [-4.351, -10.384, -10.718], [-7.965, -10.435, -10.53], [-4.105, -2.055, -10.174], [-4.306, -6.202, -10.042], [-8.332, -2.148, -10.037], [-8.48, -6.296, -10.088], [-4.19, -12.371, -8.805], [-4.185, -8.483, -8.762], [-8.316, -12.364, -8.76], [-8.371, -8.526, -8.73], [-4.227, -4.108, -8.513], [-8.33, -4.211, -8.476], [-10.454, -8.426, -7.333], [-2.107, -4.178, -7.198], [-6.272, -8.399, -7.334], [-6.269, -4.164, -7.136], [-10.436, -12.463, -7.384], [-6.247, -12.454, -7.334], [-10.443, -10.455, -5.914], [-10.446, -6.318, -5.92], [-6.263, -10.429, -5.906], [-6.256, -6.324, -5.902], [-6.274, -2.002, -5.913], [-2.08, -2.034, -5.919], [-8.351, -10.439, -4.326], [-8.351, -6.264, -4.326], [-4.176, -10.439, -4.326], [-4.176, -6.264, -4.326], [-4.176, -2.088, -4.326], [-8.351, -2.088, -4.326], [-8.351, -8.351, -2.748], [-8.351, -4.176, -2.748], [-4.176, -8.351, -2.748], [-4.176, -4.176, -2.748], [-8.351, -12.527, -2.748], [0.0, 0.0, -2.748], [-10.439, -8.351, -1.374], [-2.088, -4.176, -1.374], [-6.264, -8.351, -1.374], [-6.264, -4.176, -1.374], [-10.439, -12.527, -1.374], [-6.264, -12.527, -1.374], [-10.439, -10.439, 0.0], [-10.439, -6.264, 0.0], [-6.264, -10.439, 0.0], [-6.264, -6.264, 0.0], [-6.264, -2.088, 0.0], [-2.088, -2.088, 0.0], [-8.351, -10.439, 1.579], [-8.351, -6.264, 1.579], [-4.176, -10.439, 1.579], [-4.176, -6.264, 1.579], [-4.176, -2.088, 1.579], [-8.351, -2.088, 1.579], [-8.351, -8.351, 3.158], [-8.351, -4.176, 3.158], [-4.176, -8.351, 3.158], [-4.176, -4.176, 3.158], [-8.351, -12.527, 3.158], [0.0, 0.0, 3.158], [-10.439, -8.351, 4.531], [-2.088, -4.176, 4.531], [-6.264, -8.351, 4.531], [-6.264, -4.176, 4.531], [-10.439, -12.527, 4.531], [-6.264, -12.527, 4.531], [-10.518, -10.464, 5.878], [-10.488, -6.257, 5.91], [-6.436, -10.419, 5.99], [-6.412, -6.256, 5.937], [-6.178, -2.101, 5.964], [-1.685, -2.087, 5.79], [-4.275, -6.313, 7.433], [-4.252, -10.375, 7.506], [-8.495, -6.174, 7.611], [-8.586, -10.72, 7.69], [-3.745, -2.39, 7.293], [-8.232, -2.305, 7.848], [-5.572, -1.014, 8.846], [-9.255, -8.38, 8.845], [-2.495, -0.193, 8.934], [-3.481, -8.293, 8.979], [-3.432, -4.417, 9.025], [-3.971, -12.409, 9.155], [-9.166, -4.755, 9.967], [-7.0, -11.045, 10.965], [-5.268, -3.147, 10.682], [-10.709, -12.452, 11.084], [-4.634, -6.355, 11.126], [-8.114, -7.803, 11.067], [-1.84, -1.874, 11.051], [-3.432, -9.86, 11.268], [-7.722, -2.498, 11.509], [-9.263, -10.214, 11.89], [-6.978, -5.448, 11.709], [-4.132, -0.847, 11.702], [-5.753, -8.74, 11.77], [-2.306, -7.385, 11.578], [-3.011, -4.238, 11.784], [-4.852, -12.062, 11.966], [-5.509, -3.264, 13.784], [-10.678, -12.673, 13.963], [-1.875, -1.8, 13.906], [-4.554, -6.451, 13.928], [-7.096, -11.124, 13.99], [-8.124, -7.929, 13.916], [-9.144, -4.837, 14.01], [-3.424, -9.517, 14.031], [-7.835, -2.475, 14.521], [-2.144, -7.139, 14.532], [-9.414, -10.3, 14.602], [-6.83, -5.578, 14.549], [-5.794, -8.787, 14.576], [-4.192, -0.982, 14.577], [-3.172, -4.116, 14.524], [-4.719, -11.929, 14.61], [-8.641, -6.384, 16.192], [-4.99, -4.857, 16.173], [-1.322, -3.31, 16.172], [-11.244, -11.093, 16.218], [-7.6, -9.527, 16.225], [-3.953, -7.981, 16.226], [-6.021, -1.733, 16.172], [-6.562, -12.715, 16.199], [-9.931, -8.726, 16.768], [-6.296, -7.187, 16.769], [-2.663, -5.648, 16.758], [-0.02, -0.95, 16.729], [-8.896, -11.898, 16.764], [-5.275, -10.345, 16.784], [-7.3, -4.047, 16.738], [-3.695, -2.543, 16.722], [-8.605, -6.401, 19.028], [-4.98, -4.878, 19.041], [-1.306, -3.288, 18.984], [-11.267, -11.116, 18.987], [-7.6, -9.516, 19.035], [-3.948, -7.983, 19.056], [-6.023, -1.716, 19.001], [-6.601, -12.699, 18.981], [-9.94, -8.732, 19.606], [-6.272, -7.197, 19.652], [-2.605, -5.616, 19.6], [-0.048, -0.923, 19.529], [-8.924, -11.844, 19.558], [-5.295, -10.366, 19.564], [-7.309, -4.087, 19.56], [-3.678, -2.554, 19.537]]}}, {"contact_face": "(010)", "contact_strains_percent": [3.4, -4.2], "area_angstrom2": 104.6, "formula": "As31Ga48Ni48Sb25Zr53", "electron_barrier_eV": -0.12, "hole_barrier_eV": 0.53, "interface_energy_J_per_m2": 0.03, "rough_electron_barriers_at_the_semiconductors_upper_and_lower_faces_from_the_field_in_its_middle_eV": [-0.2, -0.05], "k_mesh": [4, 2, 1], "largest_force_eV_per_angstrom": 0.067, "relaxation_settled": true, "thickest_mixed_layer_angstrom": 1.9, "contact_atoms": 101, "contact_atoms_over_3.6_angstrom_from_the_semiconductors": 68, "structure_from_the_learned_potential": {"lattice_angstrom": [[8.351, 0.0, 0.0], [0.0, 12.527, 0.0], [4.11, 2.889, 41.153]], "species": ["Zr", "Zr", "Zr", "Zr", "Zr", "Zr", "Zr", "Zr", "Ni", "Ni", "Ni", "Ni", "Ni", "Ni", "Ni", "Ni", "Ni", "Ni", "Ni", "Ni", "Ni", "Ni", "Ni", "Ni", "Zr", "Zr", "Zr", "Zr", "Zr", "Zr", "Zr", "Zr", "As", "As", "As", "As", "Ga", "As", "As", "Sb", "Ga", "Ga", "Ga", "Ga", "Ga", "Sb", "Sb", "Sb", "Sb", "Sb", "Sb", "Ga", "Ga", "Ga", "Ga", "Ga", "Ga", "As", "As", "As", "As", "As", "As", "Ga", "Ga", "Ga", "Ga", "Ga", "Ga", "Sb", "Sb", "Sb", "Sb", "Sb", "Sb", "Ga", "Ga", "Ga", "Ga", "Ga", "Ga", "As", "As", "As", "As", "As", "As", "Ga", "Ga", "Ga", "Ga", "Ga", "Ga", "Sb", "Sb", "Sb", "Sb", "Sb", "Sb", "Ga", "Ga", "Ga", "Ga", "Ga", "Ga", "As", "As", "As", "As", "As", "As", "Ga", "Ga", "Ga", "Ga", "Ga", "Ga", "Sb", "Sb", "Sb", "Sb", "Sb", "Sb", "Ga", "Ga", "Ga", "Ga", "Ga", "Ga", "Zr", "As", "As", "As", "As", "As", "Zr", "As", "Zr", "Zr", "Zr", "As", "Zr", "Zr", "Zr", "Zr", "Zr", "Zr", "Zr", "Zr", "Ni", "Ni", "Ni", "Ni", "Ni", "Ni", "Ni", "Ni", "Ni", "Ni", "Ni", "Ni", "Ni", "Ni", "Ni", "Ni", "Zr", "Zr", "Zr", "Zr", "Zr", "Zr", "Zr", "Zr", "Zr", "Zr", "Zr", "Zr", "Zr", "Zr", "Zr", "Zr", "Ni", "Ni", "Ni", "Ni", "Ni", "Ni", "Ni", "Ni", "Ni", "Ni", "Ni", "Ni", "Ni", "Ni", "Ni", "Ni", "Zr", "Zr", "Zr", "Zr", "Zr", "Zr", "Zr", "Zr"], "cartesian_positions_angstrom": [[1.992, 8.784, -18.039], [2.006, 11.988, -18.027], [6.164, 8.796, -17.999], [6.153, 5.638, -17.961], [6.172, 2.59, -17.945], [6.146, 11.975, -17.997], [2.008, 5.643, -17.942], [1.989, 2.587, -17.945], [8.234, 10.413, -17.468], [4.092, 10.379, -17.439], [8.257, 7.161, -17.366], [8.257, 1.051, -17.346], [4.08, 7.206, -17.348], [4.08, 1.064, -17.339], [8.256, 4.132, -17.219], [4.08, 4.108, -17.214], [1.984, 10.384, -16.05], [6.165, 7.113, -15.945], [6.166, 1.109, -15.92], [1.996, 7.157, -15.929], [1.997, 1.111, -15.908], [6.164, 10.405, -15.926], [6.163, 4.138, -15.79], [1.99, 4.119, -15.792], [8.254, 8.798, -15.244], [8.257, 11.963, -15.17], [4.078, 8.824, -15.154], [4.048, 11.952, -15.13], [4.07, 5.685, -14.963], [8.255, 2.581, -14.958], [4.077, 2.565, -14.946], [8.267, 5.686, -14.948], [6.186, 7.585, -13.668], [6.164, 0.639, -13.64], [1.972, 7.69, -13.644], [1.929, 0.599, -13.617], [1.737, 10.325, -13.657], [2.022, 4.143, -13.398], [6.194, 4.138, -13.389], [6.424, 10.312, -13.264], [3.941, 10.774, -12.547], [2.037, 6.076, -11.842], [2.037, 2.232, -11.827], [6.245, 2.226, -11.816], [6.261, 6.046, -11.805], [0.634, 10.445, -10.478], [4.142, 6.231, -10.273], [4.141, 2.096, -10.257], [8.327, 2.099, -10.23], [8.34, 6.243, -10.23], [3.481, 10.465, -10.031], [0.088, 12.433, -8.748], [0.097, 8.453, -8.759], [4.159, 4.171, -8.646], [4.147, 8.302, -8.643], [8.33, 4.172, -8.628], [4.129, 0.048, -8.597], [6.3, -0.037, -7.369], [6.245, 4.177, -7.273], [6.305, 8.397, -7.383], [2.07, 12.58, -7.22], [2.076, 4.18, -7.274], [2.088, 8.318, -7.243], [6.263, 10.442, -5.93], [6.269, 2.06, -5.928], [6.268, 6.3, -5.932], [2.089, 10.446, -5.895], [2.081, 2.124, -5.872], [2.084, 6.247, -5.88], [0.0, 10.439, -4.326], [8.351, 2.088, -4.326], [0.0, 6.264, -4.326], [4.176, 10.439, -4.326], [4.176, 2.088, -4.326], [4.176, 6.264, -4.326], [0.0, 0.0, -2.748], [8.351, 4.176, -2.748], [8.351, 8.351, -2.748], [4.176, 12.527, -2.748], [4.176, 4.176, -2.748], [4.176, 8.351, -2.748], [6.264, 0.0, -1.374], [6.264, 4.176, -1.374], [6.264, 8.351, -1.374], [2.088, 12.527, -1.374], [2.088, 4.176, -1.374], [2.088, 8.351, -1.374], [6.264, 10.439, 0.0], [6.264, 2.088, 0.0], [6.264, 6.264, 0.0], [2.088, 10.439, 0.0], [2.088, 2.088, 0.0], [2.088, 6.264, 0.0], [0.0, 10.439, 1.579], [8.351, 2.088, 1.579], [0.0, 6.264, 1.579], [4.176, 10.439, 1.579], [4.176, 2.088, 1.579], [4.176, 6.264, 1.579], [0.0, 0.0, 3.158], [8.351, 4.176, 3.158], [8.351, 8.351, 3.158], [4.176, 12.527, 3.158], [4.176, 4.176, 3.158], [4.176, 8.351, 3.158], [6.264, 0.0, 4.531], [6.264, 4.176, 4.531], [6.264, 8.351, 4.531], [2.088, 12.527, 4.531], [2.088, 4.176, 4.531], [2.088, 8.351, 4.531], [6.342, 10.447, 5.914], [6.264, 2.084, 5.943], [6.216, 6.245, 5.862], [2.195, 10.47, 5.887], [1.966, 2.091, 5.937], [2.165, 6.256, 5.864], [4.256, 10.608, 7.503], [4.08, 2.121, 7.473], [0.012, 6.101, 7.423], [0.121, 10.506, 7.489], [8.26, 1.903, 7.649], [4.194, 6.192, 7.554], [4.584, 8.461, 8.943], [0.48, 8.238, 8.807], [7.492, 12.223, 9.392], [3.749, 0.197, 9.16], [-0.047, 4.137, 9.169], [4.008, 4.033, 9.207], [6.662, 6.951, 9.999], [2.546, 8.356, 10.328], [6.046, 9.652, 10.712], [1.606, -0.047, 10.608], [5.031, 0.717, 11.279], [6.14, 4.202, 10.632], [0.304, 9.917, 10.867], [1.924, 3.983, 10.742], [8.039, 1.899, 11.026], [3.686, 10.766, 11.245], [3.867, 6.087, 11.223], [8.362, 7.232, 11.912], [5.966, 8.495, 13.197], [2.158, 8.482, 13.166], [5.848, 2.398, 13.174], [6.451, 5.453, 13.156], [2.381, 2.2, 12.885], [1.674, 5.322, 13.258], [6.464, 11.646, 13.018], [1.587, 11.644, 13.32], [8.212, 9.821, 13.846], [4.043, 6.733, 13.756], [4.027, 10.265, 13.791], [8.241, 3.521, 13.673], [8.198, 1.017, 13.626], [4.052, 0.337, 13.574], [4.048, 4.152, 13.73], [8.215, 7.153, 14.191], [1.93, 9.972, 15.448], [6.102, 10.181, 15.346], [1.945, 0.843, 15.239], [6.097, 0.611, 15.221], [1.953, 3.63, 15.254], [6.131, 3.941, 15.343], [1.978, 7.06, 15.484], [6.077, 6.857, 15.463], [3.964, 11.67, 15.906], [8.184, 11.66, 15.954], [4.077, 2.25, 15.859], [8.121, 2.249, 15.908], [3.94, 5.37, 15.989], [8.273, 5.362, 16.041], [4.09, 8.517, 15.981], [8.115, 8.562, 16.188], [1.952, 10.1, 18.196], [6.066, 10.115, 18.204], [1.926, 0.722, 18.083], [6.094, 0.707, 18.109], [1.933, 3.829, 18.15], [6.104, 3.85, 18.156], [1.964, 6.98, 18.244], [6.068, 6.953, 18.249], [4.004, 11.695, 18.722], [8.19, 11.659, 18.702], [4.02, 2.288, 18.692], [8.183, 2.288, 18.699], [4.007, 5.384, 18.797], [8.201, 5.431, 18.783], [4.026, 8.541, 18.808], [8.178, 8.525, 18.846], [1.92, 11.692, 20.347], [6.099, 11.702, 20.348], [1.921, 2.28, 20.326], [6.102, 2.273, 20.338], [1.926, 5.394, 20.41], [6.101, 5.383, 20.41], [1.929, 8.541, 20.42], [6.095, 8.548, 20.431], [3.998, 0.727, 20.902], [8.199, 0.72, 20.892], [4.008, 3.833, 20.966], [8.195, 3.841, 20.951], [4.019, 6.972, 21.028], [8.187, 6.968, 21.018], [4.009, 10.121, 20.974], [8.191, 10.122, 20.963]]}, "structure_relaxed_in_r2scan": {"lattice_angstrom": [[8.351, 0.0, 0.0], [0.0, 12.527, 0.0], [4.119, 2.858, 41.171]], "species": ["Zr", "Zr", "Zr", "Zr", "Zr", "Zr", "Zr", "Zr", "Ni", "Ni", "Ni", "Ni", "Ni", "Ni", "Ni", "Ni", "Ni", "Ni", "Ni", "Ni", "Ni", "Ni", "Ni", "Ni", "Zr", "Zr", "Zr", "Zr", "Zr", "Zr", "Zr", "Zr", "As", "As", "As", "As", "Ga", "As", "As", "Sb", "Ga", "Ga", "Ga", "Ga", "Ga", "Sb", "Sb", "Sb", "Sb", "Sb", "Sb", "Ga", "Ga", "Ga", "Ga", "Ga", "Ga", "As", "As", "As", "As", "As", "As", "Ga", "Ga", "Ga", "Ga", "Ga", "Ga", "Sb", "Sb", "Sb", "Sb", "Sb", "Sb", "Ga", "Ga", "Ga", "Ga", "Ga", "Ga", "As", "As", "As", "As", "As", "As", "Ga", "Ga", "Ga", "Ga", "Ga", "Ga", "Sb", "Sb", "Sb", "Sb", "Sb", "Sb", "Ga", "Ga", "Ga", "Ga", "Ga", "Ga", "As", "As", "As", "As", "As", "As", "Ga", "Ga", "Ga", "Ga", "Ga", "Ga", "Sb", "Sb", "Sb", "Sb", "Sb", "Sb", "Ga", "Ga", "Ga", "Ga", "Ga", "Ga", "Zr", "As", "As", "As", "As", "As", "Zr", "As", "Zr", "Zr", "Zr", "As", "Zr", "Zr", "Zr", "Zr", "Zr", "Zr", "Zr", "Zr", "Ni", "Ni", "Ni", "Ni", "Ni", "Ni", "Ni", "Ni", "Ni", "Ni", "Ni", "Ni", "Ni", "Ni", "Ni", "Ni", "Zr", "Zr", "Zr", "Zr", "Zr", "Zr", "Zr", "Zr", "Zr", "Zr", "Zr", "Zr", "Zr", "Zr", "Zr", "Zr", "Ni", "Ni", "Ni", "Ni", "Ni", "Ni", "Ni", "Ni", "Ni", "Ni", "Ni", "Ni", "Ni", "Ni", "Ni", "Ni", "Zr", "Zr", "Zr", "Zr", "Zr", "Zr", "Zr", "Zr"], "cartesian_positions_angstrom": [[1.999, 8.813, -18.003], [2.01, 11.978, -18.006], [6.159, 8.831, -17.978], [6.162, 5.679, -17.943], [6.181, 2.578, -17.932], [6.128, 11.97, -17.996], [2.005, 5.68, -17.92], [1.98, 2.584, -17.943], [8.226, 10.416, -17.478], [4.081, 10.384, -17.439], [8.264, 7.207, -17.37], [8.254, 1.024, -17.374], [4.082, 7.241, -17.35], [4.077, 1.053, -17.363], [8.255, 4.145, -17.261], [4.079, 4.124, -17.264], [1.959, 10.38, -16.002], [6.17, 7.149, -15.915], [6.17, 1.078, -15.895], [2.009, 7.208, -15.883], [2.006, 1.103, -15.901], [6.144, 10.421, -15.888], [6.158, 4.155, -15.81], [1.987, 4.116, -15.814], [8.249, 8.808, -15.232], [8.223, 11.975, -15.203], [4.106, 8.842, -15.139], [4.008, 11.962, -15.146], [4.073, 5.699, -15.054], [8.257, 2.578, -15.038], [4.092, 2.572, -15.058], [8.289, 5.691, -15.027], [6.173, 7.594, -13.646], [6.054, 0.591, -13.626], [1.963, 7.772, -13.606], [1.847, 0.579, -13.624], [1.752, 10.392, -13.594], [2.045, 4.157, -13.437], [6.226, 4.127, -13.426], [6.542, 10.311, -13.215], [4.006, 10.634, -12.545], [2.047, 6.086, -11.866], [2.033, 2.236, -11.861], [6.243, 2.218, -11.841], [6.275, 6.017, -11.818], [0.678, 10.442, -10.439], [4.153, 6.218, -10.281], [4.138, 2.103, -10.272], [8.326, 2.096, -10.246], [8.351, 6.234, -10.236], [3.528, 10.445, -10.011], [0.091, 12.432, -8.75], [0.1, 8.443, -8.758], [4.159, 4.166, -8.65], [4.153, 8.28, -8.635], [8.324, 4.163, -8.636], [4.134, 0.058, -8.606], [6.304, -0.038, -7.359], [6.245, 4.171, -7.27], [6.312, 8.384, -7.368], [2.072, 12.578, -7.222], [2.071, 4.171, -7.277], [2.088, 8.299, -7.237], [6.262, 10.436, -5.93], [6.269, 2.055, -5.932], [6.268, 6.292, -5.934], [2.091, 10.436, -5.906], [2.082, 2.122, -5.877], [2.084, 6.229, -5.882], [0.0, 10.439, -4.326], [8.351, 2.088, -4.326], [0.0, 6.264, -4.326], [4.176, 10.439, -4.326], [4.176, 2.088, -4.326], [4.176, 6.264, -4.326], [0.0, 0.0, -2.748], [8.351, 4.176, -2.748], [8.351, 8.351, -2.748], [4.176, 12.527, -2.748], [4.176, 4.176, -2.748], [4.176, 8.351, -2.748], [6.264, 0.0, -1.374], [6.264, 4.176, -1.374], [6.264, 8.351, -1.374], [2.088, 12.527, -1.374], [2.088, 4.176, -1.374], [2.088, 8.351, -1.374], [6.264, 10.439, 0.0], [6.264, 2.088, 0.0], [6.264, 6.264, 0.0], [2.088, 10.439, 0.0], [2.088, 2.088, 0.0], [2.088, 6.264, 0.0], [0.0, 10.439, 1.579], [8.351, 2.088, 1.579], [0.0, 6.264, 1.579], [4.176, 10.439, 1.579], [4.176, 2.088, 1.579], [4.176, 6.264, 1.579], [0.0, 0.0, 3.158], [8.351, 4.176, 3.158], [8.351, 8.351, 3.158], [4.176, 12.527, 3.158], [4.176, 4.176, 3.158], [4.176, 8.351, 3.158], [6.264, 0.0, 4.531], [6.264, 4.176, 4.531], [6.264, 8.351, 4.531], [2.088, 12.527, 4.531], [2.088, 4.176, 4.531], [2.088, 8.351, 4.531], [6.298, 10.447, 5.921], [6.273, 2.087, 5.95], [6.199, 6.248, 5.876], [2.169, 10.472, 5.896], [1.961, 2.091, 5.95], [2.142, 6.244, 5.855], [4.22, 10.53, 7.517], [4.092, 2.12, 7.478], [0.005, 6.15, 7.431], [0.084, 10.459, 7.472], [8.261, 1.934, 7.653], [4.154, 6.186, 7.498], [4.561, 8.375, 8.957], [0.568, 8.246, 8.841], [7.538, 12.206, 9.319], [3.785, 0.166, 9.127], [-0.043, 4.145, 9.175], [4.019, 4.064, 9.2], [6.692, 6.984, 10.026], [2.603, 8.391, 10.406], [6.066, 9.624, 10.688], [1.672, -0.022, 10.619], [5.184, 0.69, 11.206], [6.176, 4.212, 10.665], [0.326, 9.952, 10.889], [1.911, 3.965, 10.763], [8.035, 1.75, 11.075], [3.74, 10.779, 11.257], [3.926, 6.136, 11.257], [8.381, 7.286, 11.937], [5.923, 8.5, 13.181], [2.186, 8.522, 13.184], [5.809, 2.428, 13.158], [6.497, 5.46, 13.213], [2.342, 2.247, 12.963], [1.676, 5.352, 13.267], [6.447, 11.649, 13.094], [1.595, 11.659, 13.306], [8.208, 9.849, 13.865], [4.056, 6.736, 13.792], [4.046, 10.296, 13.79], [8.238, 3.527, 13.663], [8.177, 1.013, 13.634], [4.046, 0.388, 13.556], [4.039, 4.164, 13.744], [8.218, 7.168, 14.196], [1.937, 10.016, 15.46], [6.118, 10.168, 15.394], [1.956, 0.818, 15.279], [6.098, 0.653, 15.253], [1.963, 3.668, 15.297], [6.131, 3.945, 15.36], [1.99, 7.068, 15.507], [6.081, 6.878, 15.494], [3.977, 11.689, 15.892], [8.209, 11.655, 15.962], [4.087, 2.268, 15.85], [8.132, 2.26, 15.873], [3.939, 5.381, 16.012], [8.291, 5.372, 16.048], [4.091, 8.542, 15.997], [8.126, 8.575, 16.175], [1.96, 10.1, 18.225], [6.078, 10.118, 18.236], [1.946, 0.728, 18.111], [6.091, 0.712, 18.122], [1.929, 3.836, 18.173], [6.125, 3.862, 18.172], [1.976, 6.987, 18.272], [6.077, 6.963, 18.265], [4.011, 11.687, 18.738], [8.201, 11.668, 18.711], [4.032, 2.306, 18.687], [8.189, 2.269, 18.687], [4.015, 5.384, 18.804], [8.212, 5.444, 18.795], [4.036, 8.55, 18.828], [8.188, 8.533, 18.859], [1.928, 11.69, 20.373], [6.109, 11.706, 20.37], [1.928, 2.282, 20.337], [6.11, 2.279, 20.345], [1.936, 5.395, 20.437], [6.11, 5.4, 20.43], [1.941, 8.556, 20.453], [6.106, 8.541, 20.463], [4.008, 0.73, 20.912], [8.197, 0.721, 20.898], [4.019, 3.834, 20.972], [8.197, 3.84, 20.958], [4.023, 6.976, 21.035], [8.201, 6.969, 21.032], [4.024, 10.13, 21.005], [8.194, 10.126, 20.992]]}}, {"contact_face": "(111)", "contact_strains_percent": [3.3, -5.7], "area_angstrom2": 104.6, "formula": "As28Ga48Ni44Sb25Zr47", "electron_barrier_eV": -0.02, "hole_barrier_eV": 0.43, "interface_energy_J_per_m2": -0.09, "rough_electron_barriers_at_the_semiconductors_upper_and_lower_faces_from_the_field_in_its_middle_eV": [-0.09, 0.06], "depth_of_the_deepest_atom_whose_bonding_differs_from_the_bulks_angstrom": 4.2, "k_mesh": [4, 2, 1], "largest_force_eV_per_angstrom": 0.091, "relaxation_settled": true, "thickest_mixed_layer_angstrom": 3.2, "contact_atoms": 91, "contact_atoms_over_3.6_angstrom_from_the_semiconductors": 41, "structure_from_the_learned_potential": {"lattice_angstrom": [[0.0, 8.351, 0.0], [-12.527, 0.0, 0.0], [-0.604, -2.088, 38.077]], "species": ["Zr", "Zr", "Zr", "Zr", "Zr", "Zr", "Zr", "Zr", "Ni", "Ni", "Ni", "Ni", "Ni", "Ni", "Ni", "Ni", "Ni", "Zr", "Ni", "As", "Ni", "As", "Zr", "Ga", "Zr", "As", "Zr", "As", "As", "Zr", "Ga", "As", "Zr", "Zr", "Ni", "Zr", "Ga", "Sb", "Ga", "Zr", "Ga", "Sb", "Ga", "Sb", "Sb", "Sb", "Sb", "Sb", "Ga", "Ga", "Ga", "Ga", "Ga", "Ga", "As", "As", "As", "As", "As", "As", "Ga", "Ga", "Ga", "Ga", "Ga", "Ga", "Sb", "Sb", "Sb", "Sb", "Sb", "Sb", "Ga", "Ga", "Ga", "Ga", "Ga", "Ga", "As", "As", "As", "As", "As", "As", "Ga", "Ga", "Ga", "Ga", "Ga", "Ga", "Sb", "Sb", "Sb", "Sb", "Sb", "Sb", "Ga", "Ga", "Ga", "Ga", "Ga", "Ga", "As", "As", "As", "As", "As", "As", "Ga", "Ga", "Ga", "Ga", "Ga", "Ga", "Sb", "Sb", "Sb", "Sb", "Sb", "Sb", "Ga", "Ga", "Ga", "Ga", "Ga", "Zr", "Zr", "Zr", "Ga", "Zr", "Zr", "Zr", "As", "As", "As", "As", "Ni", "Ni", "Ni", "Ni", "Ni", "Ni", "Zr", "Ni", "Ni", "Zr", "Zr", "Zr", "Ni", "Ni", "Ni", "Ni", "Zr", "Zr", "Zr", "Zr", "Ni", "Ni", "Ni", "Ni", "Zr", "Zr", "Zr", "Zr", "Zr", "Zr", "Zr", "Zr", "Ni", "Ni", "Ni", "Ni", "Ni", "Ni", "Ni", "Ni", "Zr", "Zr", "Zr", "Zr", "Zr", "Zr", "Zr", "Zr", "Ni", "Ni", "Ni", "Ni", "Ni", "Ni", "Ni", "Ni"], "cartesian_positions_angstrom": [[-4.883, 0.773, -17.671], [-10.92, 0.471, -17.819], [-1.592, 4.724, -17.631], [-7.731, 4.909, -17.532], [-1.489, 8.046, -17.418], [-11.04, 3.917, -17.41], [-4.587, 3.986, -17.29], [-7.872, 8.302, -17.066], [-9.05, 2.404, -17.052], [-12.141, 6.339, -16.733], [-5.719, 6.689, -16.762], [-2.743, 2.089, -16.762], [-3.566, 8.183, -15.841], [-12.195, 0.326, -15.634], [-0.437, 2.789, -15.66], [-3.558, 5.815, -15.612], [-9.382, 4.46, -15.575], [-7.11, 2.56, -15.312], [-7.764, 6.404, -15.127], [-2.587, 3.754, -15.104], [-5.994, 0.123, -14.942], [-5.861, 5.04, -15.025], [-10.338, 6.94, -14.677], [-1.76, 0.934, -14.745], [-10.377, 2.054, -14.661], [-11.748, 4.576, -14.789], [-1.256, 6.414, -14.525], [-8.232, 0.236, -14.133], [-4.006, 7.453, -13.738], [-4.22, 1.824, -13.7], [-8.534, 4.658, -13.406], [-12.164, 8.455, -13.233], [-3.833, 4.93, -13.004], [-0.846, 2.959, -12.968], [-6.802, 1.393, -12.689], [-6.483, 6.703, -12.638], [-6.272, 3.711, -12.607], [-10.503, 3.336, -11.92], [-10.186, 6.202, -11.854], [-2.052, 8.272, -11.937], [-1.51, 5.435, -11.736], [-5.063, 0.732, -11.004], [-3.187, 2.881, -11.004], [-8.299, 2.027, -10.572], [-4.066, 6.187, -10.363], [-8.085, 6.316, -10.222], [-12.272, 6.351, -10.119], [-0.565, 2.179, -10.156], [-8.215, 4.09, -8.838], [-4.015, 3.939, -8.783], [-8.442, 0.054, -8.733], [-0.081, 0.088, -8.592], [-4.292, 8.278, -8.566], [-0.012, 4.237, -8.524], [-10.476, 0.057, -7.293], [-10.339, 4.15, -7.357], [-6.373, -0.031, -7.254], [-6.169, 4.078, -7.395], [-2.17, 8.417, -7.25], [-2.092, 4.259, -7.217], [-10.433, 6.252, -5.946], [-10.432, 2.127, -5.907], [-6.257, 6.178, -5.939], [-6.253, 2.075, -5.91], [-2.105, 6.322, -5.865], [-2.096, 2.165, -5.875], [-8.351, 6.264, -4.326], [-8.351, 2.088, -4.326], [-4.176, 6.264, -4.326], [-4.176, 2.088, -4.326], [-12.527, 6.264, -4.326], [0.0, 2.088, -4.326], [-8.351, 8.351, -2.748], [-8.351, 4.176, -2.748], [-4.176, 8.351, -2.748], [-4.176, 4.176, -2.748], [0.0, 0.0, -2.748], [0.0, 4.176, -2.748], [-10.439, 0.0, -1.374], [-10.439, 4.176, -1.374], [-6.264, 0.0, -1.374], [-6.264, 4.176, -1.374], [-2.088, 8.351, -1.374], [-2.088, 4.176, -1.374], [-10.439, 6.264, 0.0], [-10.439, 2.088, 0.0], [-6.264, 6.264, 0.0], [-6.264, 2.088, 0.0], [-2.088, 6.264, 0.0], [-2.088, 2.088, 0.0], [-8.351, 6.264, 1.579], [-8.351, 2.088, 1.579], [-4.176, 6.264, 1.579], [-4.176, 2.088, 1.579], [-12.527, 6.264, 1.579], [0.0, 2.088, 1.579], [-8.351, 8.351, 3.158], [-8.351, 4.176, 3.158], [-4.176, 8.351, 3.158], [-4.176, 4.176, 3.158], [0.0, 0.0, 3.158], [0.0, 4.176, 3.158], [-10.439, 0.0, 4.531], [-10.439, 4.176, 4.531], [-6.264, 0.0, 4.531], [-6.264, 4.176, 4.531], [-2.088, 8.351, 4.531], [-2.088, 4.176, 4.531], [-10.475, 6.28, 5.846], [-10.471, 2.082, 5.938], [-6.185, 6.227, 5.906], [-6.248, 2.119, 5.888], [-2.075, 6.289, 5.937], [-2.096, 2.055, 5.886], [-8.361, 6.203, 7.402], [-4.174, 2.092, 7.527], [-0.057, 2.337, 7.573], [-8.328, 2.206, 7.586], [-12.494, 5.955, 7.531], [-4.167, 6.387, 7.672], [0.268, 8.324, 8.768], [-7.539, -0.046, 8.77], [-9.474, 4.277, 8.895], [-3.27, 4.148, 8.904], [-4.896, 0.315, 9.354], [-1.416, 5.96, 10.096], [-10.787, 1.996, 10.008], [-1.524, 2.372, 10.454], [-7.823, 5.894, 10.402], [-10.894, 6.625, 10.531], [-7.644, 2.433, 10.818], [-4.903, 6.118, 10.69], [-2.542, 8.226, 10.756], [-12.013, 4.181, 11.022], [-8.989, 0.112, 11.004], [-5.21, 3.398, 11.075], [-6.605, 8.028, 10.937], [-0.048, 0.136, 11.182], [-9.429, 4.33, 11.244], [-3.067, 4.232, 11.313], [-0.025, 2.39, 12.519], [-3.137, 6.6, 12.455], [-4.437, 0.927, 12.434], [-9.402, 6.611, 12.635], [-6.242, 2.541, 13.114], [-7.41, 5.026, 13.012], [-1.219, 4.963, 13.058], [-10.672, 0.852, 13.081], [-5.499, 6.892, 13.246], [-8.682, 2.697, 13.437], [-11.846, 6.857, 13.254], [-2.387, 2.62, 13.303], [-10.665, 4.311, 13.524], [-1.371, 0.132, 13.424], [-7.543, 0.186, 13.456], [-4.373, 4.388, 13.61], [-2.394, 4.36, 15.316], [-5.554, 0.488, 14.973], [-8.672, 4.575, 15.312], [-11.812, 0.217, 15.339], [-3.629, 6.989, 15.294], [-6.794, 2.874, 15.544], [-9.82, 6.93, 15.32], [-0.44, 2.652, 15.298], [-0.46, 6.181, 15.818], [-3.593, 1.985, 15.703], [-6.644, 6.34, 15.876], [-9.858, 2.113, 15.97], [-1.714, 0.196, 16.154], [-4.799, 4.443, 16.238], [-7.914, 0.356, 16.112], [-11.061, 4.446, 16.156], [-1.766, 2.384, 17.673], [-4.847, 6.526, 17.834], [-7.962, 2.37, 17.896], [-11.155, 6.627, 17.58], [-2.902, 4.788, 17.813], [-5.986, 0.675, 17.77], [-9.246, 4.911, 17.988], [0.153, 0.653, 17.851], [0.146, 4.136, 18.479], [-3.026, 0.037, 18.503], [-6.162, 4.276, 18.542], [-9.255, 0.016, 18.413], [-1.054, 6.644, 18.309], [-4.195, 2.531, 18.384], [-7.314, 6.71, 18.464], [-10.358, 2.503, 18.564], [-1.066, 0.032, 20.153], [-4.19, 4.518, 20.151], [-7.31, 0.428, 20.099], [-10.354, 4.341, 20.59]]}, "structure_relaxed_in_r2scan": {"lattice_angstrom": [[0.0, 8.351, 0.0], [-12.527, 0.0, 0.0], [-0.598, -2.121, 38.071]], "species": ["Zr", "Zr", "Zr", "Zr", "Zr", "Zr", "Zr", "Zr", "Ni", "Ni", "Ni", "Ni", "Ni", "Ni", "Ni", "Ni", "Ni", "Zr", "Ni", "As", "Ni", "As", "Zr", "Ga", "Zr", "As", "Zr", "As", "As", "Zr", "Ga", "As", "Zr", "Zr", "Ni", "Zr", "Ga", "Sb", "Ga", "Zr", "Ga", "Sb", "Ga", "Sb", "Sb", "Sb", "Sb", "Sb", "Ga", "Ga", "Ga", "Ga", "Ga", "Ga", "As", "As", "As", "As", "As", "As", "Ga", "Ga", "Ga", "Ga", "Ga", "Ga", "Sb", "Sb", "Sb", "Sb", "Sb", "Sb", "Ga", "Ga", "Ga", "Ga", "Ga", "Ga", "As", "As", "As", "As", "As", "As", "Ga", "Ga", "Ga", "Ga", "Ga", "Ga", "Sb", "Sb", "Sb", "Sb", "Sb", "Sb", "Ga", "Ga", "Ga", "Ga", "Ga", "Ga", "As", "As", "As", "As", "As", "As", "Ga", "Ga", "Ga", "Ga", "Ga", "Ga", "Sb", "Sb", "Sb", "Sb", "Sb", "Sb", "Ga", "Ga", "Ga", "Ga", "Ga", "Zr", "Zr", "Zr", "Ga", "Zr", "Zr", "Zr", "As", "As", "As", "As", "Ni", "Ni", "Ni", "Ni", "Ni", "Ni", "Zr", "Ni", "Ni", "Zr", "Zr", "Zr", "Ni", "Ni", "Ni", "Ni", "Zr", "Zr", "Zr", "Zr", "Ni", "Ni", "Ni", "Ni", "Zr", "Zr", "Zr", "Zr", "Zr", "Zr", "Zr", "Zr", "Ni", "Ni", "Ni", "Ni", "Ni", "Ni", "Ni", "Ni", "Zr", "Zr", "Zr", "Zr", "Zr", "Zr", "Zr", "Zr", "Ni", "Ni", "Ni", "Ni", "Ni", "Ni", "Ni", "Ni"], "cartesian_positions_angstrom": [[-4.889, 0.76, -17.676], [-10.925, 0.52, -17.781], [-1.62, 4.78, -17.667], [-7.757, 4.906, -17.544], [-1.523, 8.083, -17.411], [-11.058, 3.973, -17.394], [-4.588, 3.994, -17.296], [-7.877, 8.298, -17.079], [-9.05, 2.412, -17.067], [-12.15, 6.393, -16.823], [-5.728, 6.704, -16.772], [-2.74, 2.118, -16.799], [-3.591, 8.211, -15.819], [-12.203, 0.329, -15.629], [-0.451, 2.798, -15.688], [-3.518, 5.812, -15.632], [-9.366, 4.466, -15.594], [-7.095, 2.539, -15.324], [-7.779, 6.4, -15.176], [-2.62, 3.717, -15.092], [-5.994, 0.136, -14.949], [-5.836, 5.057, -15.042], [-10.342, 6.925, -14.699], [-1.768, 0.936, -14.744], [-10.375, 2.014, -14.675], [-11.732, 4.548, -14.742], [-1.243, 6.396, -14.548], [-8.239, 0.222, -14.076], [-3.941, 7.44, -13.729], [-4.237, 1.796, -13.689], [-8.546, 4.653, -13.425], [-12.176, 8.447, -13.225], [-3.844, 4.932, -13.022], [-0.845, 2.944, -13.004], [-6.832, 1.406, -12.646], [-6.446, 6.691, -12.651], [-6.273, 3.707, -12.588], [-10.493, 3.294, -11.937], [-10.193, 6.178, -11.87], [-2.021, 8.273, -11.918], [-1.504, 5.428, -11.753], [-5.092, 0.781, -10.974], [-3.163, 2.86, -11.025], [-8.3, 2.027, -10.535], [-4.065, 6.263, -10.389], [-8.089, 6.306, -10.226], [-12.266, 6.329, -10.129], [-0.583, 2.181, -10.169], [-8.198, 4.088, -8.828], [-4.002, 3.957, -8.848], [-8.453, 0.044, -8.723], [-0.114, 0.08, -8.614], [-4.298, 8.291, -8.545], [0.025, 4.221, -8.538], [-10.499, 0.053, -7.289], [-10.321, 4.138, -7.344], [-6.384, -0.038, -7.227], [-6.144, 4.08, -7.395], [-2.168, 8.412, -7.231], [-2.08, 4.252, -7.235], [-10.436, 6.248, -5.952], [-10.43, 2.12, -5.905], [-6.258, 6.163, -5.939], [-6.25, 2.078, -5.912], [-2.106, 6.308, -5.871], [-2.094, 2.166, -5.88], [-8.351, 6.264, -4.326], [-8.351, 2.088, -4.326], [-4.176, 6.264, -4.326], [-4.176, 2.088, -4.326], [-12.527, 6.264, -4.326], [0.0, 2.088, -4.326], [-8.351, 8.351, -2.748], [-8.351, 4.176, -2.748], [-4.176, 8.351, -2.748], [-4.176, 4.176, -2.748], [0.0, 0.0, -2.748], [0.0, 4.176, -2.748], [-10.439, 0.0, -1.374], [-10.439, 4.176, -1.374], [-6.264, 0.0, -1.374], [-6.264, 4.176, -1.374], [-2.088, 8.351, -1.374], [-2.088, 4.176, -1.374], [-10.439, 6.264, 0.0], [-10.439, 2.088, 0.0], [-6.264, 6.264, 0.0], [-6.264, 2.088, 0.0], [-2.088, 6.264, 0.0], [-2.088, 2.088, 0.0], [-8.351, 6.264, 1.579], [-8.351, 2.088, 1.579], [-4.176, 6.264, 1.579], [-4.176, 2.088, 1.579], [-12.527, 6.264, 1.579], [0.0, 2.088, 1.579], [-8.351, 8.351, 3.158], [-8.351, 4.176, 3.158], [-4.176, 8.351, 3.158], [-4.176, 4.176, 3.158], [0.0, 0.0, 3.158], [0.0, 4.176, 3.158], [-10.439, 0.0, 4.531], [-10.439, 4.176, 4.531], [-6.264, 0.0, 4.531], [-6.264, 4.176, 4.531], [-2.088, 8.351, 4.531], [-2.088, 4.176, 4.531], [-10.489, 6.283, 5.836], [-10.521, 2.065, 5.955], [-6.162, 6.224, 5.915], [-6.27, 2.128, 5.898], [-2.059, 6.298, 5.964], [-2.089, 2.043, 5.915], [-8.362, 6.183, 7.357], [-4.209, 2.093, 7.513], [-0.064, 2.381, 7.606], [-8.369, 2.198, 7.566], [-12.465, 5.969, 7.55], [-4.158, 6.394, 7.674], [0.284, 8.342, 8.764], [-7.667, -0.07, 8.766], [-9.449, 4.287, 8.894], [-3.329, 4.126, 8.914], [-4.927, 0.38, 9.395], [-1.422, 5.961, 10.094], [-10.769, 1.963, 10.067], [-1.488, 2.377, 10.558], [-7.729, 5.802, 10.346], [-10.874, 6.583, 10.476], [-7.606, 2.344, 10.862], [-4.82, 6.195, 10.714], [-2.568, 8.219, 10.742], [-12.016, 4.192, 11.011], [-8.991, 0.051, 11.019], [-5.251, 3.458, 11.088], [-6.635, 7.975, 10.899], [-0.013, 0.114, 11.221], [-9.349, 4.289, 11.26], [-3.083, 4.228, 11.301], [0.023, 2.424, 12.592], [-3.105, 6.63, 12.542], [-4.466, 0.955, 12.443], [-9.38, 6.626, 12.681], [-6.228, 2.591, 13.187], [-7.37, 5.041, 12.999], [-1.215, 4.959, 13.069], [-10.676, 0.794, 13.076], [-5.487, 6.894, 13.304], [-8.712, 2.704, 13.356], [-11.852, 6.831, 13.302], [-2.393, 2.62, 13.314], [-10.652, 4.337, 13.496], [-1.374, 0.148, 13.404], [-7.538, 0.213, 13.482], [-4.345, 4.414, 13.607], [-2.38, 4.38, 15.317], [-5.541, 0.479, 14.987], [-8.662, 4.563, 15.247], [-11.799, 0.246, 15.321], [-3.614, 7.006, 15.334], [-6.779, 2.884, 15.589], [-9.812, 6.928, 15.346], [-0.441, 2.674, 15.344], [-0.449, 6.21, 15.784], [-3.601, 2.001, 15.669], [-6.644, 6.324, 15.856], [-9.826, 2.09, 15.883], [-1.682, 0.248, 16.145], [-4.773, 4.474, 16.237], [-7.898, 0.342, 16.145], [-11.022, 4.452, 16.152], [-1.76, 2.408, 17.672], [-4.863, 6.534, 17.82], [-7.975, 2.352, 17.909], [-11.166, 6.603, 17.588], [-2.897, 4.812, 17.828], [-5.966, 0.672, 17.781], [-9.218, 4.88, 17.97], [0.167, 0.67, 17.88], [0.154, 4.188, 18.482], [-3.008, 0.049, 18.494], [-6.177, 4.284, 18.544], [-9.281, 0.025, 18.412], [-1.035, 6.638, 18.311], [-4.195, 2.538, 18.361], [-7.327, 6.72, 18.44], [-10.396, 2.495, 18.523], [-1.045, 0.023, 20.141], [-4.194, 4.479, 20.134], [-7.298, 0.412, 20.085], [-10.335, 4.334, 20.549]]}}], "notes_on_the_results": {"notes": ["in cells 1, 2 and 3 the two interfaces together are rich in the semiconductor's anions, as the search could choose among a face's endings and add atoms; a real contact with fewer to draw on could have another barrier", "at electron barriers under 0.19 eV the Fermi level is inside r²SCAN's own conduction band, whose electrons may hold the barrier up", "in all of its cells the two crystals have mixed, so the interface isn't abrupt: the barrier there is that of the mixed layer found, and not of the contact's own crystal and face, and the interface energy includes the heat of that reaction, as far as this thin cell and short search let it go", "the search could add or remove atoms at the chemical potentials given, as if from a reservoir, and the interface energy includes what that gained; had the two crystals been their only source, with pure elements left over or the alloy's proportions shifted, the same cells would give 0.33 J/m², or less if those elements reacted in turn", "along (001) this ordered alloy is a stack of pure planes, and the search tried only three of each face's four endings, so which parent compound's layer meets the contact, and a surplus of up to a plane, may come from that limit or from only a slight preference"]}, "run_times": ["structure search with the learned potential PET-MAD, 4 runs (168 to 205 atoms): 685 to 1,406 s each on 16 vCPUs (AMD EPYC, Intel Xeon).", "r²SCAN relaxation in our DFT code, 3 runs (184 to 205 atoms): 214 to 559 s each on 60 vCPUs (AMD EPYC, Intel Xeon).", "r²SCAN single point in our DFT code (184 atoms): 718 s on 60 vCPUs (Intel Xeon).", "r²SCAN single point in our DFT code, 2 runs (192 to 205 atoms): 157 to 212 s each on 60 vCPUs (AMD EPYC)."]}